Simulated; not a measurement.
{"material": "amorphous Zr₅₁Si₃₅Hf₁₄ oxide", "nominal_atomic_percent": {"Hf": 4.67, "O": 66.67, "Si": 11.67, "Zr": 17.0}, "how_its_cells_were_made": "The learned potential PET-MAD-S 1.6 cooled 6 melts of about 100 atoms (starting temperature 3700 to 4300 K) at 81 to 94 K/ps, with its pressure corrected to DFT's, to 45% of their starting temperature, and then to 300 K in a few ps. VASP, in r²SCAN+rVV10 without spin, then relaxed each glass's atoms and volume at 0 K. Springs kept the hot anions from pairing. So fast a quench leaves more disorder than a real glass has, and the composition may really crystallise or unmix.", "cell": "Number 3 of 6. One cell's values scatter about the glass's.", "atoms_in_the_cell": {"Hf": 5, "O": 66, "Si": 11, "Zr": 17}, "structure": {"method": "A learned potential's quench, last relaxed in r²SCAN+rVV10 by our DFT code.", "cubic_cell_side_angstrom": 10.711, "positions_angstrom": {"Hf": [[8.45, 6.44, 3.8], [2.13, 3.01, 1.04], [9.19, 1.43, 1.33], [10.61, 5.39, 6.09], [7.05, 7.65, 0.66]], "O": [[3.72, 5.68, 6.42], [4.43, 1.87, 4.42], [9.26, 6.28, 7.6], [7.65, 5.04, 2.63], [1.74, 3.52, 9.87], [10.23, 8.69, 8.94], [5.65, 9.97, 8.1], [0.92, 7.05, 6.95], [8.36, 9.8, 5.17], [10.12, 6.03, 2.57], [4.02, 0.89, 9.14], [5.5, 6.18, 1.04], [0.21, 7.29, 0.46], [4.08, 10.09, 0.14], [10.4, 1.5, 6.0], [1.97, 2.23, 5.43], [1.82, 5.62, 1.64], [10.07, 4.8, 10.01], [1.05, 8.13, 2.82], [9.09, 2.79, 2.9], [5.77, 9.45, 5.0], [1.1, 0.88, 8.27], [6.21, 3.71, 5.12], [3.47, 10.04, 2.63], [3.55, 0.55, 6.68], [9.37, 1.46, 9.93], [7.57, 8.75, 7.41], [4.07, 6.02, 9.23], [2.12, 1.05, 0.74], [6.34, 0.75, 10.28], [6.66, 6.42, 5.04], [3.36, 7.89, 1.11], [0.33, 9.45, 6.41], [7.92, 3.06, 0.55], [0.16, 3.14, 1.3], [8.62, 4.91, 5.39], [0.41, 4.11, 7.68], [1.52, 10.22, 4.38], [6.69, 5.07, 7.28], [8.35, 0.85, 7.7], [0.16, 4.1, 4.62], [3.37, 4.19, 4.2], [1.61, 6.09, 4.81], [5.94, 1.74, 7.5], [6.18, 3.95, 9.61], [6.86, 1.15, 4.64], [5.99, 2.85, 2.61], [3.76, 3.09, 7.7], [9.9, 7.25, 5.12], [5.78, 8.92, 1.91], [2.57, 8.93, 8.88], [7.98, 5.73, 0.33], [5.12, 7.58, 7.52], [7.04, 7.02, 9.21], [1.64, 6.04, 9.24], [0.59, 9.8, 0.35], [3.98, 4.03, 0.95], [7.85, 0.26, 2.04], [8.56, 3.42, 8.19], [3.0, 8.34, 6.02], [8.72, 8.71, 0.34], [7.87, 7.98, 2.77], [5.97, 8.86, 10.01], [10.58, 0.68, 2.61], [4.02, 6.72, 4.04], [2.07, 2.26, 3.02]], "Si": [[0.8, 4.66, 9.21], [4.32, 1.57, 7.65], [7.04, 4.95, 5.71], [5.95, 2.41, 4.15], [10.24, 8.63, 10.55], [6.3, 8.32, 8.42], [0.72, 6.79, 1.91], [5.24, 10.44, 9.71], [3.03, 2.62, 4.29], [4.24, 9.19, 1.52], [3.16, 5.62, 4.85]], "Zr": [[1.61, 0.39, 6.24], [9.57, 8.28, 7.13], [7.24, 9.84, 3.5], [1.51, 10.28, 2.32], [6.19, 4.23, 1.19], [2.72, 7.25, 7.92], [10.04, 2.0, 7.95], [1.21, 8.18, 5.02], [4.94, 7.77, 5.48], [7.0, 10.71, 6.48], [8.21, 5.31, 8.99], [4.88, 4.66, 8.08], [7.37, 2.1, 9.3], [3.53, 6.02, 0.49], [9.33, 4.46, 1.41], [10.7, 2.29, 4.08], [2.12, 10.65, 9.73]]}}, "density": {"method": "The volume that VASP's r²SCAN+rVV10 gave after the learned potential's quench.", "known_error": "It was 4% from the measured density (root mean square) in 45 oxide glasses and dense films.", "g_per_cm3": 5.15}, "thermal_conductivity": {"method": "Calculated by the harmonic theory of Allen and Feldman, in r²SCAN+rVV10 without spin, by our plane-wave PAW DFT code. That relaxed the cell's atoms again at its volume, to 0.003 eV/Å, and found its force constants by perturbation theory, at 500 eV and Γ. They were interpolated to 4×4×4 wavevectors, with the long-ranged forces of the Born charges. A mode's diffusivity sums its couplings to the others by the heat flux, and we gave that sum's delta function a Gaussian's standard deviation of 1.3 meV, which is four spacings of the lower half of the modes. The modes have Bose–Einstein statistics, and the structure is frozen at every temperature. Anharmonicity, the long free paths of sound waves, any electrons' heat and a film's interfaces are left out.", "known_error": "It usually reads low, and it failed its check on films. For about 55 bulk oxide glasses at room temperature, it gave a median 0.8 of the measured value, and 0.65 to 1.1 for eight in ten. About a quarter of those were measured as diffusivities, which we multiplied by our own heat capacities. For 19 oxide and nitride films the median was 0.8 too, but that range was 0.5 to 1.6, and it predicted the changes between one laboratory's films no better than assuming none. In–Zn and In–Ga–Zn oxides read 0.45 to 0.75, and no oxide of Hf or Zr could be checked. Other temperatures are nearly unchecked, and the cold values can be much lower still, as Si₃N₄'s was at 100 K.", "at_300_k_w_per_m_k": 0.842, "along_x_y_and_z_at_300_k_w_per_m_k": [0.851, 0.825, 0.849], "by_temperature_w_per_m_k": {"100 K": 0.41, "150 K": 0.574, "200 K": 0.693, "250 K": 0.779, "300 K": 0.842, "400 K": 0.923, "500 K": 0.971, "600 K": 1.0}}, "dielectric_response": {"method": "Perturbation theory in r²SCAN+rVV10 by our DFT code, on a shifted 2×2×2 mesh, with the ions' part from the harmonic modes at Γ. One soft mode can dominate that part in a cell.", "known_error": "These weren't themselves checked against measurements. In 356 oxide cells both constants were a median 2% above those of a method in VASP, whose static constant erred by about 25% against measured oxides. That one was 1.6 to 1.8 times too high for five of nine films with much La or Zr, and only 0.4 to 0.6 of the four highest measured constants, those of Nb₂O₅, SrTa₂O₆, LaLuO₃ and a bismuth borate.", "electronic_dielectric_constant": 3.87, "static_dielectric_constant": 16.1, "mean_born_charges_e": {"Hf": 5.04, "O": -2.28, "Si": 3.64, "Zr": 5.02}}, "run_times": ["r²SCAN+rVV10 relaxation, perturbation theory with a field and Allen–Feldman sums in our DFT code (99 atoms): 479 s on 16 vCPUs (AMD EPYC)."]}